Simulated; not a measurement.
{"formula": "Co3PtAl4", "space_group": "P4/mmm", "property": "magnetocrystalline anisotropy and orbital moments", "method": {"name": "r²SCAN with spin–orbit coupling, in the projected form, by second variation, summed by tetrahedra", "program": "dft", "known_error": "On 20 ferromagnetic metals in our tests, given their measured structures and orders, it had the measured easy direction for 16 and the anisotropy constant within a factor of two for 10, but another order can reverse its sign. r²SCAN has no unique form for spins that can tilt. On 60 random magnets with small cells, in the DFT code but with smearing, older PAW data and coarser k-meshes, the spin–orbit part in its multicollinear form, which we trust less, differed from the projected form's by a median of 21%, and had the other sign for 6. In the projected form, second variation came within 10% of self-consistent runs for 56 of the 58 of those that had both."}, "notes": ["With so heavy an element, second variation can be a third off a self-consistent result.", "The anisotropy is for 0 K, and includes the dipolar energy. We haven't tested the orbital moments against measurements.", "The remaining notes are on the crystal's structure and ground state.", "r²SCAN puts the magnetic metals Cr, Fe and Co too low in energy beside many of their compounds, so one that has been made can seem unstable, most of all where that element is among its competing phases.", "r²SCAN can give a metal moments that are too large, or that the real one lacks, and can choose the wrong order."], "structure": {"cell": {"a": 4.119, "c": 5.796}, "sites": [["Co", "1a", 0, 0, 0], ["Co", "1b", 0, 0, 0.5], ["Co", "1c", 0.5, 0.5, 0], ["Pt", "1d", 0.5, 0.5, 0.5], ["Al", "4i", 0, 0.5, 0.2357]], "relaxed_in": "r²SCAN", "starting_structure": "a calculated one from the Alexandria database"}, "values": {"anisotropy_constant_MJ_per_m3": -3.9, "anisotropy_energy_meV_per_magnetic_atom": -0.8, "easy_plane_at_right_angles_to": "c", "direction_is_clear_of_the_k_point_error": true, "orbital_moments_μB": {"spins along c": {"Co1": 0.022, "Co2": 0.025, "Co3": 0.027, "Pt": 0.021}, "spins along a": {"Co1": 0.013, "Co2": 0.038, "Co3": 0.032, "Pt": -0.002}}}, "ground_state": {"method": "r²SCAN", "program": "dft", "energy_above_hull_meV_per_atom": 2, "magnetic_order": "ferrimagnetic", "kind_of_order_is_decided_in_this_method": false}, "notes_on_the_results": {"notes": ["In the calculated order, spins are opposed in all of the Co1–Co2 pairs at 2.90 Å and in none of the Co1–Co3 pairs at 2.91 Å. An element's sites are numbered as they come in the structure. The real crystal's pattern can be another.", "Spin–orbit coupling is added to the collinear state by second variation. In r²SCAN the spin moments within atomic spheres are Co1 0.50, Co2 −1.30, Co3 1.07, Pt −0.04 μB.", "The spins lie in the plane at right angles to c. Along c they cost 0.80 meV per magnetic atom more, so K = −3.90 MJ/m³, to within about 0.14 from the k-points and how they are summed.", "In meV per magnetic atom, the energy along a less that along c is made of −0.82 from spin–orbit coupling in second variation with smearing, +0.03 from removing the smearing and −0.01 from the dipolar fields between the atoms (without a sample's shape). Half the change in each element's spin–orbit energy is Co −0.07, Pt −0.64, Al +0.00. That splits what two elements cause together equally between them, and would add up to the first part if second order were exact.", "Orbital moments are means over a site's atoms, projected on orthogonalised (Löwdin) atomic orbitals, in second variation, and positive where parallel to the atom's spin.", "The dipolar part is summed over the spin density of the run without spin–orbit coupling. It leaves out each atom's field on itself, taking an atom to be all the points that lie nearest to it.", "In its projected form, r²SCAN sees the spin density only along the direction that is being tested, so a tilt of the spins away from that direction has no exchange field.", "The finest k-mesh has 4,536 points. The directions' energies are summed on it by tetrahedra, which have no smearing but converge more slowly with the k-mesh. The density, the spin and orbital moments and the elements' shares have a Gaussian smearing of 0.1 eV. The PAW data and the cutoff, of 627 eV, are the defaults of the DFT code."]}, "run_times": {"this_property": ["r²SCAN single point (8 atoms, 567 k-points, spin-polarised): 38 s on 4 vCPUs (Intel Xeon).", "NumPy and SciPy, dipolar sum over the spin density: 6 s on 4 vCPUs (Intel Xeon).", "r²SCAN single point with force-theorem magnetic anisotropy, continued from the converged state (8 atoms, 567 k-points, 4,536-point k-mesh for the non-self-consistent bands, spin-polarised): 6.4 min on 4 vCPUs (Intel Xeon).", "Together these used 29 vCPU-minutes."]}}